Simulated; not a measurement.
{"material": "amorphous SiO₂/largely crystalline HfO₂ with an oxide layer of 50% Mg and 50% Po, at 10.9×10¹⁴ cations/cm²", "family": "thinner and thicker dipole layers between amorphous silica and largely crystalline hafnia", "design": {"dopant": "Mg", "codopant": "Po", "share": 50, "cations": 12}, "added_cations_1e14_per_cm2": {"Mg": 5.44, "Po": 5.44}, "method": "Learned potentials made this structure. NEP89 quenched the two films, and PET-MAD relaxed them, and then, with every mass set to 25 u, melted the middle of the stack at 5000 K, held it at 3200 K for 4.5 ps, cooled it to 1400 K in 9 ps and then to 100 K, and relaxed it. r²SCAN at 500 eV (PAW, Γ point, dipole correction) then relaxed it for up to 12 steps, towards 0.12 eV/Å. Atoms tagged 0 stayed where the potentials put them, and those tagged 2 moved as one body. The undoped stacks' and crystalline oxides' values were calculated beforehand in the DFT code, with the same PAW files. A threshold shift is the vacuum step of a blank, which is the same stack with a layer of HfO₂, less this stack's. The blank's layer has as many cations as this one. What HSE06 adds to the blank is taken from a blank with eight. No cell was tested for whether bonds still join the silica to the hafnia.", "check_against_measurements": "At this dose the method failed its check. With La, Al and Y, mean shifts from the blank were 0.37 V off, where predicting no shift gives 0.29, though the three came out in the measured order. From the stack with no layer, which wasn't the check's zero, they were 0.20 V off. The measured values were interpolated or scaled from other doses, and the other elements and quantities are unchecked at this one. Measured with Mg alone, in other stacks: −0.2 V (Ritzenthaler et al., ICICDT 2015) and −0.5 V (Sato et al., VLSI Symposium 2008), both at unknown doses. No measured shift was compared for Po.", "limits": "There is no silicon channel, gate metal or fixed charge, and the layer was put at the interface by hand. The potentials have no explicit long-range electrostatics. PET-MAD's energies favour large dipoles more than r²SCAN's do, so it probably exaggerates differences between layers. The slab's free faces can set its gap. The melt's height is fixed by an assumed volume for each oxide, which the added thickness mostly repeats.", "note": "This is one small glass. Its step scatters from glass to glass by 0.6 to 1.2 V, depending on the layer, so only the mean of many is a prediction. A state's shares are as the DFT code divides it among the atoms, and another division would give other shares.", "zero_of_the_shifts": "The blank only adds HfO₂ to HfO₂, which should shift nothing, yet its vacuum step lies 0.41 ± 0.05 V from that of the stack with no layer, for an unknown cause. So the zero of these shifts is unsure by about that much, and those from the blank were mostly more negative than the measured ones.", "threshold_shift_of_all_cells_V": {"mean": -0.661, "standard_error": 0.072, "cells": 127, "mean_from_the_stack_with_no_layer": -0.252}, "left_out_of_the_mean_because": "the gap was under 0.2 eV", "r2SCAN": {"vacuum_step_hafnia_less_silica_eV": 0.493, "slab_gap_eV": 0.001, "highest_filled_state_shares": {"Si": 0.21, "O": 0.69, "Hf": 0.01, "Po": 0.09, "Mg": 0.0}, "lowest_empty_state_shares": {"Si": 0.18, "O": 0.73, "Hf": 0.02, "Po": 0.08, "Mg": 0.0}, "threshold_shift_V": -2.098, "largest_force_left_eV_per_angstrom": 0.317, "dopants": {"Mg": {"effective_coordination_number": 4.38, "oxygen_bond_angstrom": 2.003, "share_of_its_oxygens_on_Si": 0.19, "share_of_its_oxygens_on_Hf": 0.71}, "Po": {"effective_coordination_number": 3.71, "oxygen_bond_angstrom": 2.088, "share_of_its_oxygens_on_Si": 0.32, "share_of_its_oxygens_on_Hf": 0.59}}, "Si_O_Si_bridges": 40, "oxygens_on_one_Si": 16, "O_O_bonds": 0}, "structure_from_the_learned_potentials": {"cell_angstrom": [10.5, 10.5, 30.0], "elements": "Si Si Si O Si O Si O O O O Si Si Si Si O O Si O Si Si O O Si O Si O O Si O O Si O Si O Si Si O Si Si Si O O O O O O O O Si O O O O Si O O O O O O O O O O O O O O O O O O Hf Hf O O O O O O O O O Hf O O O O O O O O Hf O O O Hf O Hf O O Hf O Hf Hf Hf O O O Hf O O Hf Hf O O Hf O O Hf Hf O O O Hf Hf O O Hf Hf O Hf O O O O Hf Hf O O Hf O O O Po O Mg O Mg O O Po Po Po Mg Mg O Mg Po Po O O O O O O O O O O O O Mg", "tags": "101111000111011101011101101001101000010001110000010101001001000001010111211112112111222122212111221211221122222222112222112121111211212112121221111111111111111111111111111111", "positions_angstrom": [[4.538, 6.211, 10.64], [4.583, 10.281, 6.255], [8.829, 6.898, 12.295], [9.63, 8.115, 12.95], [5.854, 7.512, 13.05], [6.404, 2.732, 11.208], [7.96, 3.932, 8.641], [3.571, 0.845, 5.497], [2.392, 4.998, 7.759], [2.573, 4.444, 13.228], [5.745, 6.919, 9.772], [10.391, 9.513, 13.378], [2.43, 1.911, 6.014], [6.631, 10.25, 11.713], [4.92, 3.065, 10.636], [4.769, 8.493, 17.289], [4.439, 0.126, 7.858], [2.224, 3.094, 12.36], [9.932, 1.533, 7.513], [7.13, 2.527, 12.846], [9.497, 10.157, 10.758], [4.66, 6.79, 12.155], [4.771, 2.489, 9.036], [1.239, 7.143, 18.038], [4.812, 4.667, 10.491], [3.667, 1.329, 8.66], [3.131, 6.549, 9.882], [2.744, 3.464, 5.586], [8.448, 7.494, 6.812], [1.405, 9.2, 13.791], [7.395, 9.566, 19.126], [3.612, 7.319, 6.542], [1.152, 3.522, 11.14], [7.721, 10.218, 6.074], [0.664, 5.128, 5.893], [2.115, 6.365, 8.591], [6.062, 6.389, 8.281], [6.911, 0.873, 12.802], [2.249, 4.91, 6.134], [8.604, 1.15, 8.367], [9.87, 1.815, 5.91], [2.853, 0.657, 9.893], [10.392, 9.02, 10.01], [8.969, 6.897, 10.628], [9.361, 3.34, 5.572], [0.924, 1.578, 5.445], [7.606, 2.42, 8.182], [9.434, 7.773, 8.09], [8.337, 8.736, 5.772], [9.995, 7.534, 9.545], [4.711, 6.505, 7.42], [9.112, 6.294, 15.768], [7.852, 10.403, 7.686], [7.995, 9.627, 11.08], [9.651, 4.77, 6.316], [9.295, 4.494, 7.888], [0.684, 6.452, 9.342], [6.132, 10.405, 5.728], [3.072, 6.178, 5.486], [7.275, 6.83, 12.678], [4.128, 8.732, 5.956], [7.008, 7.414, 7.506], [8.808, 6.131, 5.982], [6.715, 4.896, 8.27], [2.352, 7.602, 7.552], [9.601, 10.423, 14.402], [8.712, 0.802, 5.33], [9.529, 5.458, 12.655], [2.51, 1.845, 7.641], [9.199, 0.965, 9.843], [8.81, 2.723, 12.291], [1.465, 2.032, 13.318], [8.68, 1.443, 24.596], [3.162, 9.667, 17.633], [8.899, 10.392, 20.461], [3.281, 6.424, 15.297], [2.444, 7.155, 19.088], [8.65, 3.194, 22.642], [7.528, 1.376, 20.352], [9.351, 1.703, 16.574], [0.996, 8.429, 24.67], [4.522, 8.214, 20.927], [5.647, 5.007, 16.542], [3.003, 1.173, 17.623], [4.805, 4.931, 23.126], [8.684, 8.435, 24.606], [8.648, 10.182, 22.65], [5.614, 7.747, 14.598], [5.925, 3.184, 22.83], [3.435, 1.435, 24.608], [8.653, 6.693, 22.641], [10.474, 3.813, 15.241], [0.68, 6.687, 22.841], [6.482, 2.978, 20.634], [9.563, 0.025, 18.498], [5.446, 3.292, 18.918], [3.436, 8.426, 24.596], [7.394, 6.684, 24.223], [10.136, 1.474, 21.013], [10.06, 4.939, 23.128], [2.255, 4.633, 20.34], [1.111, 1.235, 15.708], [7.389, 3.189, 24.222], [3.401, 6.664, 22.648], [6.67, 5.198, 18.374], [3.228, 0.164, 20.517], [10.06, 8.434, 23.139], [3.395, 10.188, 22.652], [3.396, 3.175, 22.643], [3.434, 4.922, 24.602], [10.061, 1.436, 23.135], [0.994, 1.437, 24.665], [0.991, 4.937, 24.66], [7.392, 10.186, 24.23], [9.939, 1.944, 14.579], [0.128, 3.313, 18.458], [0.673, 3.186, 22.844], [2.145, 10.182, 24.24], [6.245, 8.432, 24.654], [0.674, 10.184, 22.856], [3.599, 6.301, 20.441], [6.318, 3.426, 15.518], [6.24, 4.935, 24.652], [9.646, 8.511, 21.057], [8.681, 4.943, 24.593], [9.691, 4.598, 16.884], [5.76, 8.324, 19.176], [2.204, 1.93, 20.314], [3.487, 9.817, 15.541], [2.144, 6.678, 24.233], [9.029, 6.658, 20.364], [1.918, 9.895, 19.29], [4.804, 1.436, 23.132], [10.363, 7.565, 18.811], [6.242, 1.442, 24.655], [4.744, 1.621, 21.073], [7.56, 4.492, 20.083], [4.812, 8.43, 23.13], [0.675, 3.341, 20.425], [5.92, 10.185, 22.846], [8.722, 5.907, 18.343], [2.144, 3.182, 24.231], [5.926, 6.681, 22.832], [7.94, 2.448, 14.453], [6.077, 3.585, 13.523], [2.467, 4.566, 15.299], [5.848, 9.015, 12.415], [4.429, 2.386, 17.456], [4.575, 10.123, 19.152], [5.465, 9.536, 15.601], [4.977, 6.306, 18.973], [10.392, 10.488, 12.024], [0.687, 1.287, 17.727], [8.706, 7.759, 17.09], [3.681, 9.805, 11.21], [2.389, 8.18, 15.119], [2.415, 0.492, 14.361], [7.196, 7.193, 20.118], [3.611, 3.25, 20.636], [9.664, 4.09, 11.089], [7.625, 0.776, 17.566], [7.334, 9.765, 16.287], [3.998, 3.278, 15.669], [10.093, 4.969, 21.024], [5.504, 0.115, 10.578], [5.894, 1.637, 16.361], [4.829, 4.746, 21.109], [1.626, 8.321, 16.935], [0.977, 5.727, 17.258], [3.599, 2.693, 11.545], [6.791, 7.179, 17.425], [3.665, 0.298, 12.84], [7.787, 3.87, 16.998], [5.054, 6.798, 16.262]]}, "structure_after_r2SCAN": {"cell_angstrom": [10.5, 10.5, 30.0], "elements": "Si Si Si O Si O Si O O O O Si Si Si Si O O Si O Si Si O O Si O Si O O Si O O Si O Si O Si Si O Si Si Si O O O O O O O O Si O O O O Si O O O O O O O O O O O O O O O O O O Hf Hf O O O O O O O O O Hf O O O O O O O O Hf O O O Hf O Hf O O Hf O Hf Hf Hf O O O Hf O O Hf Hf O O Hf O O Hf Hf O O O Hf Hf O O Hf Hf O Hf O O O O Hf Hf O O Hf O O O Po O Mg O Mg O O Po Po Po Mg Mg O Mg Po Po O O O O O O O O O O O O Mg", "tags": "101111000111011101011101101001101000010001110000010101001001000001010111211112112111222122212111221211221122222222112222112121111211212112121221111111111111111111111111111111", "positions_angstrom": [[4.515, 6.192, 10.632], [4.583, 10.281, 6.255], [8.794, 6.646, 12.18], [9.515, 7.9, 12.838], [5.926, 7.295, 13.071], [6.488, 2.772, 11.067], [7.96, 3.932, 8.641], [3.571, 0.845, 5.497], [2.392, 4.998, 7.759], [2.482, 4.222, 13.17], [5.739, 6.865, 9.777], [10.294, 9.25, 13.346], [2.43, 1.911, 6.014], [6.595, 10.0, 11.726], [4.948, 3.039, 10.638], [4.695, 8.099, 17.203], [4.439, 0.126, 7.858], [2.289, 2.81, 12.358], [9.932, 1.533, 7.513], [7.203, 2.434, 12.72], [9.434, 10.066, 10.756], [4.634, 6.877, 12.097], [4.771, 2.489, 9.036], [1.173, 6.794, 17.945], [4.689, 4.63, 10.548], [3.667, 1.329, 8.66], [3.12, 6.576, 9.877], [2.744, 3.464, 5.586], [8.448, 7.494, 6.812], [1.325, 8.912, 13.675], [7.223, 9.203, 19.255], [3.612, 7.319, 6.542], [1.23, 3.112, 11.099], [7.721, 10.218, 6.074], [0.664, 5.128, 5.893], [2.115, 6.365, 8.591], [6.062, 6.389, 8.281], [6.864, 0.829, 12.544], [2.249, 4.91, 6.134], [8.604, 1.15, 8.367], [9.87, 1.815, 5.91], [2.854, 0.638, 9.884], [10.384, 8.921, 10.073], [8.918, 6.724, 10.52], [9.361, 3.34, 5.572], [0.924, 1.578, 5.445], [7.606, 2.42, 8.182], [9.434, 7.773, 8.09], [8.337, 8.736, 5.772], [9.974, 7.46, 9.54], [4.711, 6.505, 7.42], [9.143, 5.915, 15.704], [7.852, 10.403, 7.686], [7.939, 9.483, 10.952], [9.651, 4.77, 6.316], [9.295, 4.494, 7.888], [0.68, 6.401, 9.321], [6.132, 10.405, 5.728], [3.072, 6.178, 5.486], [7.238, 6.492, 12.543], [4.128, 8.732, 5.956], [7.008, 7.414, 7.506], [8.808, 6.131, 5.982], [6.715, 4.896, 8.27], [2.352, 7.602, 7.552], [9.461, 10.032, 14.44], [8.712, 0.802, 5.33], [9.602, 5.272, 12.521], [2.51, 1.845, 7.641], [9.204, 0.895, 9.837], [8.863, 2.602, 12.191], [1.589, 1.752, 13.357], [8.578, 1.049, 24.505], [3.118, 9.325, 17.446], [8.808, 9.984, 20.386], [3.191, 6.064, 15.197], [2.336, 6.834, 19.05], [8.548, 2.8, 22.551], [7.497, 1.063, 20.222], [9.196, 1.402, 16.574], [0.893, 8.035, 24.578], [4.394, 7.869, 20.813], [5.4, 4.555, 16.556], [2.956, 0.862, 17.446], [4.702, 4.538, 23.035], [8.581, 8.042, 24.514], [8.545, 9.789, 22.559], [5.651, 7.249, 14.624], [5.822, 2.791, 22.738], [3.332, 1.042, 24.517], [8.551, 6.3, 22.549], [10.544, 3.374, 15.274], [0.578, 6.294, 22.749], [6.379, 2.632, 20.581], [9.483, -0.388, 18.432], [5.435, 2.9, 18.817], [3.333, 8.033, 24.505], [7.292, 6.291, 24.131], [10.051, 1.088, 20.898], [9.958, 4.546, 23.036], [2.158, 4.26, 20.269], [0.982, 0.658, 15.763], [7.286, 2.795, 24.131], [3.299, 6.271, 22.557], [6.594, 4.811, 18.293], [3.161, -0.222, 20.417], [9.958, 8.041, 23.048], [3.292, 9.794, 22.56], [3.293, 2.782, 22.551], [3.331, 4.529, 24.511], [9.958, 1.043, 23.043], [0.891, 1.044, 24.573], [0.888, 4.543, 24.569], [7.289, 9.793, 24.139], [9.858, 1.547, 14.669], [0.007, 2.989, 18.444], [0.57, 2.793, 22.752], [2.043, 9.789, 24.148], [6.142, 8.039, 24.563], [0.571, 9.79, 22.765], [3.483, 5.902, 20.374], [6.253, 3.134, 15.396], [6.137, 4.542, 24.56], [9.577, 8.115, 20.947], [8.578, 4.55, 24.502], [9.681, 4.204, 16.877], [5.628, 7.936, 19.101], [2.1, 1.53, 20.165], [3.49, 9.418, 15.402], [2.041, 6.285, 24.142], [8.973, 6.263, 20.282], [1.795, 9.647, 19.051], [4.701, 1.043, 23.041], [10.266, 7.217, 18.666], [6.139, 1.048, 24.564], [4.633, 1.209, 20.947], [7.443, 4.177, 20.075], [4.709, 8.037, 23.038], [0.562, 2.968, 20.36], [5.817, 9.792, 22.754], [8.674, 5.486, 18.302], [2.042, 2.789, 24.14], [5.824, 6.287, 22.74], [7.929, 2.175, 14.331], [6.175, 3.508, 13.416], [2.454, 4.18, 15.212], [6.167, 8.886, 12.82], [4.389, 2.098, 17.302], [4.452, 9.753, 19.015], [5.476, 9.071, 15.488], [4.88, 5.935, 18.917], [10.245, 10.371, 12.092], [0.701, 0.832, 17.811], [8.641, 7.338, 17.01], [3.477, 9.642, 11.109], [2.307, 7.813, 14.971], [2.417, 0.213, 14.36], [7.113, 6.8, 19.983], [3.485, 2.853, 20.57], [9.826, 3.88, 11.035], [7.544, 0.46, 17.487], [7.26, 9.398, 16.295], [3.984, 2.827, 15.38], [10.001, 4.598, 20.927], [5.401, -0.416, 10.592], [5.935, 1.339, 16.287], [4.731, 4.332, 21.0], [1.587, 7.946, 16.824], [0.94, 5.357, 17.209], [3.733, 2.499, 11.599], [6.733, 6.747, 17.338], [3.661, -0.02, 12.798], [7.694, 3.619, 16.846], [4.922, 6.375, 16.23]]}, "run_times": ["melt and quench of 2 cells with the learned potential PET-MAD, 64 runs (174 atoms): 2,159 to 5,844 s each on 4 vCPUs (AMD EPYC, Intel Xeon).", "r²SCAN relaxation, 128 runs (174 atoms): 508 to 2,954 s each on 16 vCPUs (AMD EPYC, Intel Xeon).", "HSE06 single point, 4 runs (174 atoms): 959 to 1,443 s each on 16 vCPUs (AMD EPYC)."]}